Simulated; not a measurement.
{"formula": "LaPd2Al8", "space_group": "C2/m", "property": "optical response and colour of a metal", "method": {"name": "r²SCAN", "program": "dft", "known_error": "In our tests on 21 metals, its reflectance near 633 nm missed the measured one by 4 percentage points in the median, but by 19 to 28 in copper, TiN and AuAl₂, and in an earlier test by 38 in VN."}, "notes": ["The spectrum is that of independent particles, without local fields or spin–orbit coupling. The free electrons' damping isn't calculated, but taken as 0.1 eV. The transitions between bands are smeared by 0.1 eV, and their lifetimes, which would smooth peaks and dips, are left out.", "A reflectance is a flat surface's at normal incidence, and the colour is that of its mirror reflection in daylight. They and ε are means over polarisations. The film is free-standing and has that mean ε, and the sunlight is AM1.5G. The sphere is far smaller than the wavelength, and a value for a range is a mean over photon energy. The dip is the lowest clear local minimum from 390 to 750 nm, and its place is only rough.", "r²SCAN misplaces the f levels of La, so the transitions from or to them are unreliable.", "The lowest plasmon is taken as the first energy at which ε₁ rises through zero with an ε₂ under 2, or under 5 if that zero is sharp. The strongest peak of energy loss can lie far higher. Over 8 eV ε₁ often grazes zero, so the plasmon can be many eV wide, and another zero could have counted. Its energy hasn't been tested against measurement."], "structure": {"cell": {"a": 11.526, "b": 4.433, "c": 9.213, "beta": 123.32}, "sites": [["La", "2a", 0, 0, 0], ["Pd", "4i", 0.1935, 0, 0.7681], ["Al", "4i", 0.0691, 0, 0.417], ["Al", "4i", 0.2946, 0, 0.3685], ["Al", "4i", 0.3394, 0, 0.1039], ["Al", "4i", 0.3761, 0, 0.6994]], "relaxed_in": "r²SCAN", "starting_structure": "a guess, made by putting other elements into another crystal's structure, and relaxing or resizing it with learned potentials"}, "values": {"unscreened_plasma_energy_of_free_electrons_eV": 4.08, "least_unscreened_plasma_energy_over_polarisations_eV": 3.75, "polarisation_of_plasmon_and_onset": "in the direction in which the crystal conducts best", "lowest_plasmon_eV": 14.97, "interband_onset_eV": null, "reflectance_percent": {"450 nm": 59, "550 nm": 59, "633 nm": 61, "650 nm": 61}, "permittivity_at_633_nm": {"ε1": -3.0, "ε2": 26}, "dip_in_reflectance": {"wavelength_nm": 510, "reflectance_percent": 57}, "interband_ε2": {"0.5 eV": 70, "0.75 eV": 54, "1 eV": 41, "1.25 eV": 37, "1.5 eV": 31, "2 eV": 25, "3 eV": 18, "5 eV": 7.0}, "plasmonic_quality_−ε1/ε2_at_633_nm": 0.12, "colour_CIELAB": {"L*": 81, "a*": 2, "b*": 0, "C*": 2}, "sunlight_absorbed_by_an_opaque_piece_percent": 38, "daylight_through_a_10_nm_film_percent": 18, "width_of_hyperbolic_range_eV": 0.0, "absorption_of_a_small_sphere_in_water_um2_per_um3": {"400 to 700 nm": 12, "700 to 1350 nm": 4.1}, "mean_interband_ε2_from_800_to_2500_nm": 45}, "ground_state": {"method": "r²SCAN", "program": "dft", "energy_above_hull_meV_per_atom": 0, "magnetic_order": "none"}, "notes_on_the_results": {"notes": ["The free electrons' plasma energy is 4.08 eV (4.3 nearly perpendicular to the bc plane, 4.2 along b and 3.7 at 3° from c). The plasmon is given for light polarised in the direction in which the crystal conducts best. That polarisation's ε₁ first rises through zero at 0.84 eV, but with an ε₂ of 36 that is too damped to count as a plasmon. The lowest zero that is sharp, or has little loss, is the plasmon at 14.97 eV.", "For light polarised in the direction in which the crystal conducts best, the ε₂ of the transitions between bands is already over 1 at 0.3 eV, the lowest energy that is looked at, so no onset is given. A clear window, in which it stays under 1 just above the plasmon, is looked for only where the plasmon lies under 5 eV.", "At 633 nm, by axis, ε is −11 + 26i along b, −3.7 + 25i at 47° from c and 5.5 + 28i at 14° from a. Depending on the polarisation, the reflectance runs from 56 to 66%, a contrast of 10 points.", "The absorption of a small sphere of it in water has no strong, clear peak between 0.5 and 5 eV, but rises to 73 μm² per μm³ by 5 eV. The sphere's plasmon needs ε₁ near −3.5 and a small ε₂.", "From 0.72 eV to 2.80 eV, ε₁ is negative for one polarisation and positive for another. But to count as hyperbolic it has to be larger in size than ε₂ in both, and no such range is 0.05 eV wide. Within that stretch it comes nearest at 1.70 eV, where ε is −11 + 32i along b and 9.0 + 26i at 8° from a."]}, "run_times": {"this_property": ["r²SCAN single point with independent-particle optics (11 atoms, 320 k-points, 80 empty bands): 11 min on 16 vCPUs (AMD EPYC)."]}}